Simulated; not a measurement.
{"formula": "Y2TeO6", "space_group": "P2_12_12_1", "property": "Pockels effect", "method": {"name": "r²SCAN perturbation theory for χ⁽²⁾, the Raman tensors, the Born charges and the vibrations at Γ, in a clamped cell at 0 K and at low optical frequency", "program": "The DFT code, with our own scripts for combining those by Veithen, Gonze and Ghosez's formula", "known_error": "In our tests on ten bulk crystals with gaps over 1.5 eV in r²SCAN, a main entry was typically 16% from the measured one and 0.6 to 1.3 times it, but three or four times off against films of AlN and GaN, and other entries were rougher."}, "notes": ["r is in Voigt's notation, with x, y and z along a, b and c. Symmetry gives the entries that aren't listed, and all change sign in the inverted crystal.", "Each largest value is over all polarisations of the light and directions of the field. The field's sense, which isn't given, is the one that makes r positive, and its parts' signs follow that.", "A field E changes the refractive index n by −n³rE/2.", "The values leave out spin–orbit coupling.", "The remaining notes are on the crystal's structure and ground state.", "The gap in r²SCAN is typically 20 to 30% too narrow, by our tests."], "caution": "The crystal's structure or ground state is in some doubt; see the notes after the results.", "values": {"largest_r_pm_per_V": 0.54, "largest_n3r_pm_per_V": 3.87, "largest_n3r_over_the_permittivity_along_the_field_pm_per_V": 0.32, "of_the_largest_r": {"light_polarised": "at θ = 90° from z and φ = 45° from x", "field": "along c", "electrons_part_pm_per_V": -0.01, "ions_part_pm_per_V": 0.55, "clamped_permittivity_along_the_field": 12.0, "vibrations_that_give_most": [{"frequency_cm-1": 239, "part_pm_per_V": 0.25, "kinetic_energy": "69% on Y, 19% on O and 12% on Te"}, {"frequency_cm-1": 180, "part_pm_per_V": 0.2, "kinetic_energy": "43% on O, 37% on Y and 20% on Te"}]}, "r_pm_per_V": {"r63": 0.54, "r52": 0.41, "r41": 0.17}, "electrons_parts_pm_per_V": {"r63": -0.01, "r52": -0.01, "r41": -0.01}, "ions_parts_pm_per_V": {"r63": 0.55, "r52": 0.42, "r41": 0.19}, "refractive_indices_for_light_polarised": {"along a": 1.936, "along b": 1.923, "along c": 1.936}}, "structure": {"cell": {"a": 5.264, "b": 9.074, "c": 9.944}, "sites": [["Y", "4a", 0.02, 0.1037, 0.4619], ["Y", "4a", 0.0381, 0.2173, 0.8649], ["Te", "4a", 0.0386, 0.4949, 0.352], ["O", "4a", 0.0858, 0.8452, 0.0289], ["O", "4a", 0.1676, 0.9482, 0.2985], ["O", "4a", 0.1824, 0.6402, 0.8214], ["O", "4a", 0.1874, 0.6402, 0.2386], ["O", "4a", 0.2321, 0.1139, 0.0701], ["O", "4a", 0.2428, 0.5853, 0.4944]], "relaxed_in": "r²SCAN", "starting_structure": "a measured one from the Crystallography Open Database"}, "ground_state": {"method": "r²SCAN", "program": "dft", "energy_above_hull_meV_per_atom": 0, "magnetic_order": "none"}, "notes_on_the_results": {"notes": ["The electrons' response keeps r²SCAN's own gap, which is about 4.1 eV on its k-mesh, though a mesh can miss the band edges. The cell is clamped, as above its acoustic resonances, so the part that a piezoelectric strain adds is left out.", "The product n³r is largest for about the same light and field as r.", "The ratio of n³r to the clamped permittivity along the field is largest for about the same light and field as r.", "The remaining notes are on the crystal's structure and ground state.", "Learned potentials relaxed some other structures of this formula and put them higher, and DFT didn't calculate them, so one may still be lower."]}, "run_times": {"this_property": ["r²SCAN DFPT Raman tensors and χ⁽²⁾ with their ground state (36 atoms, 12 k-points, 24-point k-mesh for the density and further k-points of its own for the field's response): 3.5 min on 16 vCPUs (AMD EPYC).", "r²SCAN DFPT Γ-point phonons, permittivity and Born charges with their ground state (36 atoms, 24 k-points, further k-points of its own for the field's response): 4.6 min on 16 vCPUs (AMD EPYC).", "Together these used 2.2 vCPU-hours."]}}